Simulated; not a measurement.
{"material": "amorphous SiO₂/largely crystalline HfO₂ with an oxide layer of 75% Ba and 25% Y", "family": "dipole layers between amorphous silica and largely crystalline hafnia", "design": {"dopant": "Ba", "codopant": "Y", "share": 25}, "added_cations_1e14_per_cm2": {"Ba": 5.44, "Y": 1.81}, "method": "Learned potentials made this structure. NEP89 quenched the two films, and PET-MAD relaxed them, and then, with every mass set to 25 u, melted the middle of the stack at 5000 K, held it at 3200 K for 4.5 ps, cooled it to 1400 K in 9 ps and then to 100 K, and relaxed it. r²SCAN at 500 eV (PAW, Γ point, dipole correction) then relaxed it for up to 12 steps, towards 0.12 eV/Å. Atoms tagged 0 stayed where the potentials put them, and those tagged 2 moved as one body. The undoped stacks' and crystalline oxides' values were calculated beforehand in the DFT code, with the same PAW files. A threshold shift is the vacuum step of a blank, which is the same stack with a layer of HfO₂, less this stack's.", "check_against_measurements": "This method missed its check: for six elements, differences between mean shifts were 0.32 V off, where 0.25 was allowed and predicting no change gives 0.44. That supports a large change's direction, and not its size. The other quantities are unchecked. No measured shift was compared for Ba. Measured with Y alone, in other stacks: −0.14 V for 0.1 nm of its oxide, and −0.22 V for 0.7 nm (Zheng et al., IEEE Transactions on Electron Devices, 2022).", "limits": "There is no silicon channel, gate metal or fixed charge, and the layer was put at the interface by hand. The potentials have no explicit long-range electrostatics. PET-MAD's energies favour large dipoles more than r²SCAN's do, so it probably exaggerates differences between layers. The slab's free faces can set its gap. The melt's height is fixed by an assumed volume for each oxide, which the added thickness mostly repeats.", "note": "This is one small glass. Its step scatters from glass to glass by 0.6 to 1.2 V, depending on the layer, so only the mean of many is a prediction. A state's shares are as the DFT code divides it among the atoms, and another division would give other shares.", "zero_of_the_shifts": "The blank only adds HfO₂ to HfO₂, which should shift nothing, yet its vacuum step lies 0.26 ± 0.05 V from that of the stack with no layer, for an unknown cause. So the zero of these shifts is unsure by about that much, and those from the blank were mostly more negative than the measured ones.", "threshold_shift_of_all_cells_V": {"mean": -1.22, "standard_error": 0.086, "cells": 128, "mean_from_the_stack_with_no_layer": -0.955}, "r2SCAN": {"vacuum_step_hafnia_less_silica_eV": -0.184, "slab_gap_eV": 3.755, "highest_filled_state_shares": {"O": 0.95, "Si": 0.0, "Hf": 0.03, "Ba": 0.0, "Y": 0.02}, "lowest_empty_state_shares": {"O": 0.54, "Si": 0.01, "Hf": 0.38, "Ba": 0.06, "Y": 0.02}, "threshold_shift_V": -1.645, "largest_force_left_eV_per_angstrom": 0.072, "dopants": {"Ba": {"effective_coordination_number": 5.93, "oxygen_bond_angstrom": 2.685, "share_of_its_oxygens_on_Si": 0.67, "share_of_its_oxygens_on_Hf": 0.47}, "Y": {"effective_coordination_number": 4.99, "oxygen_bond_angstrom": 2.242, "share_of_its_oxygens_on_Si": 0.4, "share_of_its_oxygens_on_Hf": 0.7}}, "Si_O_Si_bridges": 39, "oxygens_on_one_Si": 18, "O_O_bonds": 0}, "structure_from_the_learned_potentials": {"cell_angstrom": [10.5, 10.5, 30.0], "elements": "O O Si O O Si O O O O Si Si O Si O O Si Si Si O Si O O O Si Si O O O O Si Si O O O O Si O O O O O Si O Si Si O Si O O O O Si O O O O O O O O Si O Si Si Si O O Si O O O O O Hf O O O O O O Hf Hf Hf Hf O Hf Hf O O O O O O O Hf O Hf O O O O O O Hf O Hf Hf O O Hf O Hf O O O O O Hf Hf Hf O O Hf O O O Hf O O O Hf Hf O O Hf O O O O Hf Hf O O O O Ba Y Ba O Ba O O Ba O O O Ba O Ba Y", "tags": "10011100110111100111001010010100011010000001010000110001011001111111010121122121211112211111222221211221122211222122111111112222111221221211222211111111111111111", "positions_angstrom": [[10.298, 5.542, 10.947], [4.109, 6.675, 7.604], [1.584, 4.051, 8.127], [8.582, 10.26, 12.318], [7.802, 6.19, 10.915], [1.146, 4.698, 11.219], [2.352, 7.379, 5.851], [8.678, 5.124, 7.744], [4.2, 9.472, 10.227], [6.625, 3.839, 11.069], [1.629, 8.667, 6.571], [9.137, 6.231, 11.878], [6.28, 7.765, 19.152], [1.176, 9.245, 9.696], [5.942, 10.308, 12.136], [1.655, 8.47, 8.198], [7.398, 9.168, 8.66], [0.663, 0.21, 14.383], [7.329, 0.032, 11.365], [3.956, 1.19, 10.89], [3.836, 0.393, 6.429], [2.869, 3.189, 7.659], [5.169, 8.715, 16.63], [0.127, 3.354, 7.963], [4.205, 7.447, 16.973], [7.943, 5.652, 6.38], [7.91, 9.407, 5.56], [1.681, 8.338, 10.882], [6.96, 10.434, 7.74], [0.426, 9.798, 13.004], [5.672, 6.67, 8.024], [6.789, 10.482, 6.119], [5.194, 10.15, 5.879], [10.19, 9.68, 10.262], [3.569, 9.751, 12.982], [5.534, 3.272, 6.785], [9.852, 9.354, 11.857], [0.074, 8.82, 6.083], [6.182, 8.06, 8.719], [6.534, 6.389, 6.692], [7.602, 4.289, 5.508], [2.514, 9.981, 6.177], [3.943, 3.288, 6.43], [1.908, 0.192, 9.471], [9.007, 8.393, 6.286], [5.996, 2.9, 15.552], [3.984, 0.674, 8.034], [2.973, 6.073, 6.598], [8.116, 2.613, 7.411], [3.692, 1.853, 5.675], [8.852, 3.402, 9.825], [1.828, 4.408, 9.711], [9.042, 3.619, 8.259], [3.614, 4.779, 5.776], [7.008, 1.477, 5.475], [5.246, 6.202, 17.197], [8.846, 6.849, 5.733], [1.007, 3.289, 11.964], [2.241, 5.538, 12.047], [8.65, 8.45, 7.884], [5.913, 5.393, 8.992], [3.51, 0.326, 9.537], [7.319, 1.464, 10.661], [7.957, 2.888, 11.079], [4.379, 10.23, 11.733], [6.406, 5.409, 10.653], [9.566, 7.792, 12.082], [5.172, 5.887, 11.512], [7.038, 2.917, 6.245], [7.544, 9.457, 10.191], [1.665, 5.462, 7.349], [6.313, 1.303, 15.241], [0.422, 5.964, 24.519], [9.096, 4.117, 18.858], [2.729, 4.03, 20.383], [8.063, 7.705, 22.51], [5.342, 0.71, 22.705], [1.046, 7.058, 19.728], [8.107, 2.453, 24.464], [4.045, 9.466, 20.916], [0.417, 2.464, 24.524], [5.21, 5.914, 19.233], [2.7, 7.939, 20.301], [10.248, 5.882, 18.811], [7.103, 8.013, 17.178], [0.415, 9.466, 24.525], [6.815, 4.204, 24.092], [7.841, 7.549, 20.397], [6.844, 1.043, 18.466], [3.844, 1.06, 18.634], [1.584, 1.487, 13.966], [3.895, 4.231, 18.836], [8.063, 4.202, 22.506], [8.107, 9.45, 24.47], [5.342, 4.21, 22.702], [1.565, 7.715, 24.096], [0.092, 0.712, 22.708], [2.966, 0.61, 20.316], [2.812, 7.721, 22.509], [4.081, 2.517, 20.834], [8.563, 9.48, 20.618], [8.062, 0.701, 22.512], [5.342, 7.713, 22.704], [9.279, 2.44, 20.86], [5.336, 2.444, 18.893], [0.09, 7.714, 22.709], [4.227, 2.46, 22.991], [6.813, 7.705, 24.095], [4.949, 3.564, 14.526], [6.397, 4.295, 18.898], [1.563, 0.714, 24.099], [8.112, 5.949, 24.465], [9.478, 2.459, 22.993], [6.754, 2.396, 20.579], [5.666, 2.458, 24.519], [2.858, 9.466, 24.469], [1.718, 9.669, 19.77], [1.578, 2.206, 20.375], [7.715, 4.222, 20.423], [10.465, 2.676, 19.308], [10.455, 2.745, 13.586], [1.326, 9.749, 15.466], [8.739, 7.325, 18.596], [8.022, 0.863, 20.083], [2.813, 4.212, 22.506], [2.863, 5.965, 24.46], [2.86, 2.468, 24.468], [9.48, 5.958, 22.993], [9.535, 1.128, 18.513], [1.199, 4.327, 19.022], [3.604, 7.504, 18.543], [9.476, 9.461, 22.996], [6.812, 0.705, 24.096], [6.587, 5.897, 20.812], [5.669, 5.958, 24.516], [4.23, 5.961, 22.987], [9.17, 5.916, 20.826], [0.092, 4.209, 22.708], [3.727, 5.967, 20.791], [0.009, 6.078, 16.917], [1.568, 4.212, 24.094], [4.226, 9.462, 22.994], [5.665, 9.458, 24.522], [2.813, 0.719, 22.512], [8.262, 9.532, 16.825], [7.527, 3.45, 15.826], [1.958, 7.691, 13.606], [8.118, 1.103, 16.428], [4.064, 3.537, 12.271], [9.781, 1.02, 14.795], [2.815, 4.514, 16.34], [9.09, 5.546, 13.309], [3.064, 7.106, 15.916], [3.368, 6.844, 10.146], [8.746, 2.796, 12.451], [0.285, 3.929, 15.034], [7.672, 6.839, 15.835], [3.986, 0.276, 15.583], [5.08, 2.797, 16.918], [0.21, 9.03, 17.691], [8.937, 5.206, 15.47]]}, "structure_after_r2SCAN": {"cell_angstrom": [10.5, 10.5, 30.0], "elements": "O O Si O O Si O O O O Si Si O Si O O Si Si Si O Si O O O Si Si O O O O Si Si O O O O Si O O O O O Si O Si Si O Si O O O O Si O O O O O O O O Si O Si Si Si O O Si O O O O O Hf O O O O O O Hf Hf Hf Hf O Hf Hf O O O O O O O Hf O Hf O O O O O O Hf O Hf Hf O O Hf O Hf O O O O O Hf Hf Hf O O Hf O O O Hf O O O Hf Hf O O Hf O O O O Hf Hf O O O O Ba Y Ba O Ba O O Ba O O O Ba O Ba Y", "tags": "10011100110111100111001010010100011010000001010000110001011001111111010121122121211112211111222221211221122211222122111111112222111221221211222211111111111111111", "positions_angstrom": [[10.321, 5.678, 10.812], [4.109, 6.675, 7.604], [1.584, 4.051, 8.127], [8.557, 10.36, 12.243], [7.805, 6.296, 10.77], [1.099, 4.751, 11.169], [2.352, 7.379, 5.851], [8.678, 5.124, 7.744], [4.168, 9.487, 10.212], [6.616, 3.931, 11.057], [1.629, 8.667, 6.571], [9.132, 6.34, 11.732], [5.841, 7.767, 18.868], [1.148, 9.282, 9.644], [5.908, 10.319, 12.107], [1.655, 8.47, 8.198], [7.398, 9.168, 8.66], [0.58, 0.268, 14.287], [7.273, 0.089, 11.326], [3.93, 1.211, 10.86], [3.836, 0.393, 6.429], [2.869, 3.189, 7.659], [4.772, 8.653, 16.353], [0.127, 3.354, 7.963], [3.811, 7.399, 16.722], [7.943, 5.652, 6.38], [7.91, 9.407, 5.56], [1.627, 8.378, 10.837], [6.96, 10.434, 7.74], [0.418, 9.961, 12.838], [5.672, 6.67, 8.024], [6.789, 10.482, 6.119], [5.194, 10.15, 5.879], [10.155, 9.743, 10.15], [3.491, 9.792, 12.934], [5.534, 3.272, 6.785], [9.818, 9.461, 11.75], [0.074, 8.82, 6.083], [6.182, 8.06, 8.719], [6.534, 6.389, 6.692], [7.602, 4.289, 5.508], [2.514, 9.981, 6.177], [3.943, 3.288, 6.43], [1.89, 0.222, 9.426], [9.007, 8.393, 6.286], [5.758, 2.981, 15.329], [3.984, 0.674, 8.034], [2.973, 6.073, 6.598], [8.116, 2.613, 7.411], [3.692, 1.853, 5.675], [8.845, 3.412, 9.828], [1.84, 4.406, 9.701], [9.042, 3.619, 8.259], [3.614, 4.779, 5.776], [7.008, 1.477, 5.475], [4.852, 6.155, 16.939], [8.846, 6.849, 5.733], [0.854, 3.356, 11.905], [2.209, 5.552, 12.009], [8.65, 8.45, 7.884], [5.913, 5.393, 8.992], [3.488, 0.337, 9.526], [7.22, 1.517, 10.607], [7.891, 2.922, 11.05], [4.346, 10.258, 11.72], [6.41, 5.493, 10.628], [9.536, 7.899, 12.004], [5.192, 6.001, 11.483], [7.038, 2.917, 6.245], [7.525, 9.491, 10.181], [1.665, 5.462, 7.349], [6.042, 1.415, 14.882], [-0.063, 5.95, 24.208], [8.684, 4.124, 18.53], [2.302, 4.009, 20.072], [7.577, 7.692, 22.199], [4.857, 0.696, 22.394], [0.582, 7.101, 19.451], [7.621, 2.44, 24.154], [3.591, 9.456, 20.61], [-0.068, 2.45, 24.213], [4.79, 5.903, 18.974], [2.258, 7.933, 20.003], [9.833, 5.889, 18.532], [6.719, 7.964, 16.875], [-0.07, 9.453, 24.214], [6.329, 4.191, 23.781], [7.392, 7.547, 20.093], [6.446, 1.009, 18.16], [3.45, 1.056, 18.319], [1.502, 1.581, 13.987], [3.492, 4.19, 18.545], [7.577, 4.189, 22.196], [7.621, 9.436, 24.16], [4.856, 4.196, 22.391], [1.079, 7.702, 23.785], [-0.394, 0.698, 22.397], [2.537, 0.599, 19.994], [2.327, 7.707, 22.198], [3.648, 2.491, 20.53], [8.151, 9.468, 20.325], [7.577, 0.688, 22.201], [4.856, 7.699, 22.393], [8.866, 2.44, 20.53], [4.954, 2.435, 18.642], [-0.396, 7.701, 22.398], [3.741, 2.447, 22.68], [6.328, 7.692, 23.784], [4.785, 3.804, 14.356], [5.984, 4.285, 18.616], [1.077, 0.701, 23.788], [7.626, 5.936, 24.154], [8.992, 2.445, 22.683], [6.344, 2.377, 20.272], [5.18, 2.444, 24.208], [2.372, 9.452, 24.159], [1.31, 9.668, 19.413], [1.154, 2.185, 20.016], [7.309, 4.217, 20.109], [10.042, 2.676, 18.969], [10.333, 2.769, 13.528], [1.196, 9.753, 15.336], [8.284, 7.31, 18.292], [7.621, 0.845, 19.77], [2.328, 4.199, 22.195], [2.378, 5.951, 24.149], [2.375, 2.454, 24.157], [8.994, 5.945, 22.682], [9.135, 1.105, 18.197], [0.773, 4.352, 18.754], [3.201, 7.475, 18.276], [8.99, 9.448, 22.686], [6.326, 0.691, 23.786], [6.157, 5.882, 20.524], [5.184, 5.945, 24.205], [3.744, 5.948, 22.677], [8.729, 5.906, 20.513], [-0.394, 4.196, 22.397], [3.276, 5.95, 20.489], [-0.403, 6.208, 16.66], [1.082, 4.198, 23.783], [3.74, 9.448, 22.684], [5.179, 9.444, 24.212], [2.327, 0.705, 22.202], [7.829, 9.512, 16.487], [7.286, 3.467, 15.683], [1.826, 7.764, 13.472], [7.807, 1.088, 16.135], [4.043, 3.605, 12.111], [9.663, 1.016, 14.688], [2.58, 4.432, 16.041], [9.039, 5.6, 13.124], [2.662, 7.002, 15.705], [3.359, 6.896, 10.147], [8.61, 2.801, 12.452], [0.031, 3.95, 14.974], [7.268, 6.802, 15.516], [3.758, 0.357, 15.584], [4.782, 2.761, 16.644], [-0.21, 8.995, 17.385], [8.636, 5.247, 15.248]]}, "run_times": ["melt and quench of 2 cells with the learned potential PET-MAD, 64 runs (161 atoms): 1,936 to 6,638 s each on 4 vCPUs (AMD EPYC, Intel Xeon).", "r²SCAN relaxation, 128 runs (161 atoms): 107 to 960 s each on 16 vCPUs (AMD EPYC, Intel Xeon).", "HSE06 single point, 4 runs (161 atoms): 423 to 945 s each on 16 vCPUs (AMD EPYC, Intel Xeon)."]}